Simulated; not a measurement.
{"defect": "a vacancy of O", "passivant": "N", "place": "1.0 Å into the β-Ga₂O₃ from interface 1, β-Ga₂O₃(-201) under amorphous SiO₂", "stack": "amorphous SiO₂ on β-Ga₂O₃(-201)", "series": ["the passivants of one O vacancy (at O124, a vacancy of O) in a stack of amorphous SiO₂ on β-Ga₂O₃(-201), by the passivant"], "model": "The clean cell has 249 atoms and is 10.6 × 10.6 Å in the plane. It repeats 14 Å of β-Ga₂O₃ and 13 Å of amorphous SiO₂, with no vacuum. The periodic stack has 14 Å of β-Ga₂O₃(-201), at its own lattice, and 13 Å of amorphous SiO₂, with two abrupt interfaces and no hydrogen. The glass was melted and quenched between the crystal's faces, with springs to keep the crystal whole, on the learned potential NEP89, and then annealed on the learned potential PET-MAD, while a restraint kept the layers from polarising along the normal. This one was chosen from 8 that r²SCAN relaxed, by their energies, gaps, built-in fields and odd coordinations. r²SCAN aged it by keeping whichever of 210 local disturbances lowered it, and relaxed its atoms and its period. In r²SCAN its highest filled orbital is a tail state, mostly on one O atom. It is one model of many possible local structures. In HSE06 the clean stack has filled states on O up to 0.4 eV over the crystal's valence edge, which can take a hole from a defect.", "method": "Plane-wave PAW DFT in our DFT code, with waves that fade out about a cutoff of 510 eV and end at 561, the one k-point (¼, ¼, ¼) and 0.01 eV of Gaussian smearing. The meta-GGA r²SCAN and the screened hybrid HSE06 each relaxed all the atoms, at a fixed lattice. The learned potential PET-MAD, which knows no charge, relaxed 52 starts of the bare defect and 48 with the passivant, and proposed their forms. Rough neutral single points, and then the relaxed states' orbitals, suggested which charges could be stable with the Fermi level between about -0.9 and 5.8 eV on HSE06's scale below. No charge past ±4 was tried, nor past ±2 in a cell that differs from the clean one only by an O atom or an added H. This case is an exception, as its search went on to +5. r²SCAN relaxed the likeliest forms, and any that were built by rule, with the charge +2, +1 or 0 when bare and +5, +4, +3, +2, +1, 0 or −1 with the passivant. In each charge that the bare defect or the passivated one held, it also relaxed any new form among the lowest two that another learned potential found from those forms and 32 or more distortions. For the bare and the passivated defect that search had two rounds, whose starts and forms are counted together, repeats included. The second had more and other distortions, and handed up to twice as many forms to r²SCAN. In the end, in the model of the images, one Gaussian and its dipole were replaced, unless that gave a lower energy, by three Gaussian charges of either sign, at the defect's centre and 4 Å above and below it, which add up to its own and are fitted to the far atoms' potential. The forms were then ranked again. HSE06 relaxed the lowest of them, and further starts. Each charge's lowest state was then solved again with a free spin and a search for lower electronic states. A charge counts only if it stays at the defect, and its periodic images are removed by this study's own solution of Komsa and Pasquarello's model for layered dielectrics. The single points are only of the charges that HSE06 holds. So small a cell can't show a shallow level. A layer's band edges are calculated apart, in the same functional on a k-mesh, and lined up by the potential at its inner atoms. They are the bulk material's, and lack a thin layer's confinement, though a monolayer's are those of the lone sheet. A crystal's have r²SCAN's shift from spin–orbit coupling, which nothing else has, and a glass's lie in the tails of its bands. No energy has vibrations or temperature.", "known_errors": "Against 10 measured activation energies of H₂'s reaction with dangling bonds and of the H's loss, with zero-point terms, HSE06 was 0.35 eV off on average (16% of their size). That missed our marks, but beat predicting no change between like cases. The others' mean misses were: HISS 0.36 eV (17%), r²SCAN 0.39 eV (18%). At the Si and Ge of a channel, its barriers counted from H₂ in the gas were on average 0.33 eV too low (21%), and its energies to free an H atom 0.48 eV too high (18%). Some of the measured barriers count from H₂ dissolved in the oxide, which could move that first error by 0.1 eV (6%) either way. Those are all in Si, SiGe, SiC or SiO₂, and no other material's, passivant's or step's energy was checked. r²SCAN's anharmonic X–H stretches were on average 2.6% from 12 measured ones, some of them on free surfaces. That failed our check, as it did no better between like cases than predicting no change. Against 10 measured levels of dangling bonds at Si and SiC under SiO₂, HSE06 was 0.58 eV off on average (28% of the gap). That failed our check, as it did no better between like cases than predicting no change. On Si its +1/0 levels were on average 0.31 eV too low (28%), and its 0/−1 levels 0.13 eV too high (12%). On SiC those of a C adatom over a second-layer C, which may not be the measured centre, were 2.01 eV too high (62%). Against 46 measured levels of main-group defects in bulk crystals, placed in the middle of such stacks' channels, HSE06 gave a value for 43, and was 0.13 eV off on average (7% of the gap). That missed our marks, but beat predicting no change between like cases. Against 24 measured levels of transition metals placed likewise, HSE06 was 0.18 eV off on average (13% of the gap). That passed our check. Against 9 measured levels in insulators, which are less surely assigned, HSE06 gave a value for 7, and was 0.54 eV off on average (8% of the insulator's calculated gap), mostly too low. That missed our marks, but beat predicting no change between like cases. Against 36 measured valence offsets at insulators, HSE06 was 0.73 eV off on average (36% of their size), mostly too low. That missed our marks, but beat predicting no change between like cases. HSE06's isotropic hyperfine couplings were a median of 22% from 9 measured ones. That missed our marks, but beat predicting no change between like cases. This stack's HSE06 barrier for holes from β-Ga₂O₃ into amorphous SiO₂, as a mean over its interfaces, is 0.39 eV (39%) under the median of 3 laboratories' measurements, which span 0.8 eV. A 4×4 k-mesh moved r²SCAN's formation energies of seven defects by up to 0.03 eV (about 1%) in a stack on Si that is 12 Å wide, and a Si vacancy's by 0.18 eV (about 5%) in one of 11 Å. The search for forms had one round unless the method says two, and it can miss a lower one, above all in a glass. After one round, a harder search put some charge over 0.1 eV lower in r²SCAN in 18 of 70 random defects, by 0.55 eV on average (19% of those formation energies) and up to 1.3. After two, a third round did so in 8 of 50 others, by 0.47 eV on average (23% of those formation energies) and up to 1.0. A state with fewer than two unpaired electrons had our DFT code's light search for lower electronic states, and its standard one lowered none of 180 such states. In 139 defects, VASP's r²SCAN levels on the same structures differed by 0.02 eV on average (0.8% of the first layer's HSE06 gap). In 73 cases drawn at random, a wider search from another seed found a passivated form over 0.1 eV lower in r²SCAN for 21, by up to 3.44 eV (74% of its binding energy). In 69 cases, VASP's r²SCAN binding energy on the same structures differed by 0.03 eV on average (0.5%).", "notes": ["In HSE06's charge +5 the passivant has left the vacancy's neighbours, and bonds only to O116. The vacancy has itself moved or spread, so that charge's energies and levels include a rearrangement, which the bare defect's may lack. ", "In HSE06's charge +4 the passivant has left the vacancy's neighbours, and bonds only to O116. The vacancy has itself moved or spread, so that charge's energies and levels include a rearrangement, which the bare defect's may lack. ", "In HSE06's charge +3 the passivated vacancy has moved or spread, by the test that the bare one has. Such a charge's energies and levels include that rearrangement.", "With the passivant: In HSE06 these atoms have left their sites in the clean stack, by up to 5.6 Å: in charge +5 and +4, O116, O125 and Si165; in charge +3, N250, O125 and Si165; in charge +2 and +1, O116. The energies and levels of such a charge include that rearrangement.", "With the passivant: In charge +1 the atoms ended in different forms in HSE06 and r²SCAN, so part of their difference is one of structure.", "With the passivant: In HSE06's charge +5 and +4 the stack has rebonded well beyond the defect, and an atom over 5 Å away has moved by over 1 Å. Its energy and levels include that rearrangement.", "With the passivant: In r²SCAN charge +1 has another spin than in HSE06."], "conventions": "Edges, levels and orbitals count from each functional's own valence edge of β-Ga₂O₃, where that layer comes nearest to the bare defect. A built-in field makes that edge vary with depth, which moves any energy that changes the charge. A binding energy is what it takes to remove the passivant, and a reaction energy is negative where passivation gives energy off. An energy at an edge or at mid-gap has the Fermi level there in β-Ga₂O₃, and each defect in its lowest held charge. Atoms keep their numbers in the clean stack, added ones follow those, and z runs across the layers. Each near atom is at its periodic image nearest the defect, so a bond may cross the cell's edge. An IAO charge is an atom's charge in our DFT code's intrinsic atomic orbitals.", "band_edges_eV": {"HSE06": {"β-Ga₂O₃": {"valence": 0.0, "conduction": 4.19}, "amorphous SiO₂": {"valence": -0.86, "conduction": 6.62}}, "HISS": {"β-Ga₂O₃": {"valence": 0.0, "conduction": 5.35}, "amorphous SiO₂": {"valence": -0.9, "conduction": 7.64}}, "TASK": {"β-Ga₂O₃": {"valence": 0.0, "conduction": 4.22}, "amorphous SiO₂": {"valence": -0.95, "conduction": 7.54}}, "r²SCAN": {"β-Ga₂O₃": {"valence": 0.0, "conduction": 3.02}, "amorphous SiO₂": {"valence": -0.86, "conduction": 5.5}}, "G₀W₀ from HSE06, in the bulk crystal, on HSE06's scale, with no like correction to the defect's levels": {"known_error": "G₀W₀'s edges aren't shown to be better than the hybrids'. It has no vertex terms or vibrations, its gap of Si is 1.41 eV, or 26% over the 1.12 measured at room temperature, and a start from r²SCAN made seven crystals' gaps 6 to 15% narrower.", "β-Ga₂O₃": {"valence": -1.09, "conduction": 4.38}}}, "binding_energy_eV": {"against a free N atom": {"with both in charge +2": {"HSE06": 1.79, "HISS": 1.64, "r²SCAN": 1.71}, "with both in charge +1": {"HSE06": 3.95, "HISS": 3.95, "r²SCAN": 4.0}, "with both in charge 0": {"HSE06": 5.86, "HISS": 6.02, "r²SCAN": 6.06}, "at the valence edge": {"HSE06": 6.58, "HISS": 7.91, "r²SCAN": 3.95}, "at mid-gap": {"HSE06": 3.51, "HISS": 3.11, "r²SCAN": 4.51}, "at the conduction edge": {"HSE06": 8.39, "HISS": 9.0, "r²SCAN": 8.18}}}, "reaction_energy_at_mid-gap_eV": {"exchanging atoms with N₂ molecules": {"HSE06": 1.4, "HISS": 1.58, "r²SCAN": 0.27}, "from NH₃, giving off 3/2 H₂": {"HSE06": 2.51, "HISS": 2.8, "r²SCAN": 1.26}}, "effect on the gap of β-Ga₂O₃": {"bare, it has a deep level in the gap; with the passivant, it has a deep level in the gap, but in charge +5 and +4 the passivant has left the vacancy, though the search didn't reach charge +7, which may be lower": ["HSE06", "HISS", "TASK", "r²SCAN"]}, "lowest_held_charges_as_the_Fermi_level_rises_through_that_gap": {"bare": {"HSE06": ["+2", "0"], "HISS": ["+2", "0"], "TASK": ["+2", "0"], "r²SCAN": ["+2", "0"]}, "passivated": {"HSE06": ["+5", "+4", "−1"], "HISS": ["+5", "+4", "0", "−1"], "TASK": ["+5", "+4", "0", "−1"], "r²SCAN": ["+5", "+4", "0", "−1"]}}, "charge_transition_levels_eV": {"bare": {"+2/+1, which are never the lowest together in HSE06": {"HSE06": 3.74, "HISS": 4.52, "TASK": 3.34, "r²SCAN": 2.81}, "+2/0": {"HSE06": 3.49, "HISS": 4.28, "TASK": 2.92, "r²SCAN": 2.59}, "+1/0, which are never the lowest together in HSE06": {"HSE06": 3.24, "HISS": 4.04, "TASK": 2.49, "r²SCAN": 2.37}}, "passivated": {"+5/+4": {"HSE06": 1.01, "HISS": 1.33, "TASK": 0.07, "r²SCAN": 0.33}, "+4/+3, which are never the lowest together in HSE06": {"HSE06": 1.86, "HISS": 2.58, "TASK": 1.1, "r²SCAN": 0.86}, "+4/0": {"HSE06": 1.67, "HISS": 2.28, "TASK": 0.91, "r²SCAN": 0.68}, "+4/−1": {"HSE06": 1.67, "HISS": 2.3, "TASK": 0.92, "r²SCAN": 0.73}, "+3/+2, which are never the lowest together in HSE06": {"HSE06": 1.92, "HISS": 2.35, "TASK": 1.75, "r²SCAN": 1.05}, "+2/+1, which are never the lowest together in HSE06": {"HSE06": 1.58, "HISS": 2.21, "TASK": 0.89, "r²SCAN": 0.52}, "+1/0, which are never the lowest together in HSE06": {"HSE06": 1.33, "HISS": 1.97, "TASK": -0.09, "r²SCAN": 0.3}, "0/−1, which are never the lowest together in HSE06": {"HSE06": 1.66, "HISS": 2.38, "TASK": 0.94, "r²SCAN": 0.9}}}, "agreement_of_the_functionals": {"spread_of_the_binding_energy_at_mid-gap": "1.40 eV, or 40% of HSE06's binding energy", "all_give_the_reaction_with_the_elements_one_sign": true}, "bare_at_mid-gap_in_HSE06": [{"charge": "+2", "net_spin_moment_mu_B": 0, "atoms": [{"atom": "Si165", "bonds_angstrom": {"O189": 1.602, "O235": 1.604, "O227": 1.615, "O187": 1.778}, "bond_angles_degrees": [101.6, 107.7, 108.2, 108.9, 113.4, 116.2], "iao_charge": 1.85, "iao_charge_in_the_clean_stack": 1.83}, {"atom": "Ga46", "bonds_angstrom": {"O108": 1.852, "O113": 1.92, "O142": 1.93, "O102": 2.018, "O129": 2.09}, "iao_charge": 1.14, "iao_charge_in_the_clean_stack": 1.12}, {"atom": "Ga53", "bonds_angstrom": {"O95": 1.834, "O138": 1.843, "O116": 1.919, "O137": 1.943, "O113": 2.234}, "iao_charge": 1.14, "iao_charge_in_the_clean_stack": 1.12}, {"atom": "Ga47", "bonds_angstrom": {"O103": 1.837, "O125": 1.855, "O116": 1.984, "O102": 2.016, "O144": 2.084}, "iao_charge": 1.13, "iao_charge_in_the_clean_stack": 1.12}, {"atom": "Ga59", "bonds_angstrom": {"O149": 1.767, "O141": 1.814, "O137": 1.837, "O224": 2.299}, "bond_angles_degrees": [78.4, 88.3, 107.5, 109.7, 125.2, 149.9], "iao_charge": 1.18, "iao_charge_in_the_clean_stack": 1.16}, {"atom": "O220", "bonds_angstrom": {"Si174": 1.615, "Si182": 1.63}, "bond_angles_degrees": [137.1], "iao_charge": -0.9, "iao_charge_in_the_clean_stack": -0.84}], "distances_across_the_defect_angstrom": {"Ga53–Ga47": 3.4, "Ga46–Ga53": 3.42, "Ga46–Ga47": 3.51, "Si165–Ga46": 4.76, "Si165–Ga53": 5.0, "Si165–Ga47": 5.11}, "new_bonds_angstrom": {"Si165–O187": 1.78}, "broken_bonds_angstrom": {"Ga59–O220": 2.84}, "largest_move_of_a_host_atom_angstrom": {"within 5 Å": 1.49, "beyond": 0.57}, "included_correction_for_periodic_images_eV": 0.56}], "passivated_in_HSE06": [{"charge": "+5", "net_spin_moment_mu_B": 0, "atoms": [{"atom": "N250", "bonds_angstrom": {"O116": 1.087}, "iao_charge": 0.42}, {"atom": "Ga38", "bonds_angstrom": {"O79": 1.808, "O89": 1.818, "O83": 1.82, "O71": 2.02}, "bond_angles_degrees": [86.7, 86.9, 114.1, 114.4, 115.9, 134.6], "iao_charge": 1.15, "iao_charge_in_the_clean_stack": 1.14}, {"atom": "O116", "bonds_angstrom": {"N250": 1.087}, "iao_charge": 0.13, "iao_charge_in_the_clean_stack": -0.75}, {"atom": "Ga47", "bonds_angstrom": {"O103": 1.821, "O102": 1.835, "O125": 1.838, "O144": 1.983}, "bond_angles_degrees": [98.9, 99.7, 107.6, 109.4, 118.5, 123.3], "iao_charge": 1.18, "iao_charge_in_the_clean_stack": 1.12}, {"atom": "Ga48", "bonds_angstrom": {"O110": 1.837, "O103": 1.909, "O145": 1.955, "O112": 1.981, "O121": 1.985}, "iao_charge": 1.13, "iao_charge_in_the_clean_stack": 1.14}, {"atom": "O125", "bonds_angstrom": {"Ga47": 1.838, "Ga53": 1.929, "Ga54": 1.998}, "bond_angles_degrees": [92.5, 130.8, 136.2], "iao_charge": -0.74, "iao_charge_in_the_clean_stack": -0.78}, {"atom": "Ga53", "bonds_angstrom": {"O138": 1.817, "O95": 1.862, "O137": 1.922, "O125": 1.929}, "bond_angles_degrees": [78.8, 96.3, 103.8, 106.2, 114.8, 146.8], "iao_charge": 1.17, "iao_charge_in_the_clean_stack": 1.12}, {"atom": "Ga56", "bonds_angstrom": {"O135": 1.792, "O144": 1.844, "O142": 1.844, "O245": 2.111}, "bond_angles_degrees": [92.4, 102.2, 112.1, 114.8, 115.7, 117.1], "iao_charge": 1.17, "iao_charge_in_the_clean_stack": 1.15}], "new_bonds_angstrom": {"Ga38–O71": 2.02, "Ga53–O125": 1.93, "Ga56–O245": 2.11, "O116–N250": 1.09, "Si165–O187": 1.75}, "broken_bonds_angstrom": {"Ga38–O116": 8.02, "Ga47–O116": 5.08, "Ga48–O125": 3.59, "Ga53–O116": 6.06, "Ga56–O102": 2.91}, "largest_move_of_a_host_atom_angstrom": {"within 5 Å": 5.66, "beyond": 1.52}, "localised_orbitals": [{"eV": 2.21, "spin": "both", "filling": 0.0, "share_on_the_near_atoms": 0.98, "largest_shares": {"N250": 0.53, "O116": 0.36}}, {"eV": 3.16, "spin": "both", "filling": 0.0, "share_on_the_near_atoms": 0.84, "largest_shares": {"N250": 0.42, "O116": 0.21, "O121": 0.14}}], "included_correction_for_periodic_images_eV": 2.58}, {"charge": "+4", "net_spin_moment_mu_B": 1, "atoms": [{"atom": "N250", "bonds_angstrom": {"O116": 1.129}, "iao_charge": 0.15}, {"atom": "O116", "bonds_angstrom": {"N250": 1.129}, "iao_charge": 0.01, "iao_charge_in_the_clean_stack": -0.75}, {"atom": "Ga38", "bonds_angstrom": {"O79": 1.807, "O89": 1.812, "O83": 1.815, "O71": 2.025}, "bond_angles_degrees": [86.3, 87.0, 114.2, 115.8, 116.0, 133.3], "iao_charge": 1.15, "iao_charge_in_the_clean_stack": 1.14}, {"atom": "Ga47", "bonds_angstrom": {"O103": 1.815, "O125": 1.84, "O102": 1.844, "O144": 1.999}, "bond_angles_degrees": [98.8, 98.9, 106.2, 109.7, 119.6, 124.4], "iao_charge": 1.16, "iao_charge_in_the_clean_stack": 1.12}, {"atom": "Ga48", "bonds_angstrom": {"O110": 1.884, "O121": 1.907, "O145": 1.925, "O103": 1.969, "O112": 2.0}, "iao_charge": 1.11, "iao_charge_in_the_clean_stack": 1.14}, {"atom": "O125", "bonds_angstrom": {"Ga47": 1.84, "Ga53": 1.906, "Ga54": 2.02}, "bond_angles_degrees": [93.2, 127.6, 138.3], "iao_charge": -0.74, "iao_charge_in_the_clean_stack": -0.78}, {"atom": "Ga53", "bonds_angstrom": {"O138": 1.814, "O95": 1.863, "O125": 1.906, "O137": 1.934}, "bond_angles_degrees": [79.6, 96.8, 103.5, 106.0, 115.3, 145.5], "iao_charge": 1.17, "iao_charge_in_the_clean_stack": 1.12}, {"atom": "Ga56", "bonds_angstrom": {"O135": 1.787, "O144": 1.84, "O142": 1.844, "O245": 2.107}, "bond_angles_degrees": [94.1, 101.0, 112.7, 113.5, 114.5, 117.9], "iao_charge": 1.16, "iao_charge_in_the_clean_stack": 1.15}], "new_bonds_angstrom": {"Ga38–O71": 2.02, "Ga53–O125": 1.91, "Ga56–O245": 2.11, "Ga59–O224": 2.07, "O116–N250": 1.13, "Si165–O187": 1.76}, "broken_bonds_angstrom": {"Ga38–O116": 7.45, "Ga47–O116": 3.95, "Ga48–O125": 3.62, "Ga53–O116": 5.12, "Ga56–O102": 2.88, "Ga59–O220": 2.77}, "largest_move_of_a_host_atom_angstrom": {"within 5 Å": 4.84, "beyond": 1.07}, "hirshfeld_spins": {"N250": 0.55, "O116": 0.36}, "hyperfine_couplings_MHz": [{"atom": "O116", "isotope": "O-17", "isotropic": -28.2, "principal_values": [-171.7, 40.3, 46.8]}, {"atom": "N250", "isotope": "N-14", "isotropic": 16.2, "principal_values": [-19.1, -18.3, 86.1]}, {"atom": "Ga48", "isotope": "Ga-69", "isotropic": 4.8, "principal_values": [1.0, 1.2, 12.1]}, {"atom": "O145", "isotope": "O-17", "isotropic": -3.3, "principal_values": [-5.8, -2.3, -1.9]}], "localised_orbitals": [{"eV": 0.4, "spin": "up", "filling": 1.0, "share_on_the_near_atoms": 0.99, "largest_shares": {"N250": 0.54, "O116": 0.37}}, {"eV": 3.18, "spin": "up", "filling": 0.0, "share_on_the_near_atoms": 0.78, "largest_shares": {"N250": 0.38, "O116": 0.25}}, {"eV": 3.66, "spin": "down", "filling": 0.0, "share_on_the_near_atoms": 0.9, "largest_shares": {"N250": 0.51, "O116": 0.32}}, {"eV": 4.17, "spin": "down", "filling": 0.0, "share_on_the_near_atoms": 0.67, "largest_shares": {"N250": 0.27, "O116": 0.17, "Ga48": 0.05}}], "included_correction_for_periodic_images_eV": 1.83}, {"charge": "+3", "net_spin_moment_mu_B": 2, "atoms": [{"atom": "N250", "bonds_angstrom": {"O116": 1.202, "Ga47": 2.189, "Ga54": 2.215, "Ga48": 2.228}, "bond_angles_degrees": [84.3, 92.1, 95.5, 122.7, 124.8, 126.7], "iao_charge": -0.17}, {"atom": "O116", "bonds_angstrom": {"N250": 1.202}, "iao_charge": -0.08, "iao_charge_in_the_clean_stack": -0.75}, {"atom": "Ga38", "bonds_angstrom": {"O89": 1.801, "O79": 1.804, "O83": 1.808, "O71": 2.06}, "bond_angles_degrees": [85.2, 86.1, 114.6, 116.7, 119.9, 128.9], "iao_charge": 1.16, "iao_charge_in_the_clean_stack": 1.14}, {"atom": "Ga47", "bonds_angstrom": {"O103": 1.834, "O125": 1.862, "O102": 1.976, "O144": 2.027, "N250": 2.189}, "iao_charge": 1.11, "iao_charge_in_the_clean_stack": 1.12}, {"atom": "Ga48", "bonds_angstrom": {"O121": 1.903, "O110": 1.932, "O145": 1.935, "O103": 2.001, "O112": 2.064, "N250": 2.228}, "iao_charge": 1.1, "iao_charge_in_the_clean_stack": 1.14}, {"atom": "O125", "bonds_angstrom": {"Ga53": 1.86, "Ga47": 1.862, "Ga54": 2.067}, "bond_angles_degrees": [94.2, 107.5, 134.5], "iao_charge": -0.75, "iao_charge_in_the_clean_stack": -0.78}, {"atom": "Ga53", "bonds_angstrom": {"O138": 1.819, "O95": 1.853, "O125": 1.86, "O137": 1.938}, "bond_angles_degrees": [84.2, 97.3, 104.5, 106.1, 108.1, 149.8], "iao_charge": 1.15, "iao_charge_in_the_clean_stack": 1.12}, {"atom": "Ga59", "bonds_angstrom": {"O149": 1.78, "O137": 1.83, "O141": 1.84, "O224": 2.078}, "bond_angles_degrees": [83.5, 95.7, 101.7, 105.3, 123.7, 149.9], "iao_charge": 1.17, "iao_charge_in_the_clean_stack": 1.16}], "new_bonds_angstrom": {"Ga38–O71": 2.06, "Ga47–N250": 2.19, "Ga48–N250": 2.23, "Ga53–O125": 1.86, "Ga54–N250": 2.21, "Ga59–O224": 2.08, "O116–N250": 1.2, "Si165–O187": 1.77}, "broken_bonds_angstrom": {"Ga38–O116": 6.64, "Ga47–O116": 3.06, "Ga48–O125": 3.74, "Ga53–O116": 4.44, "Ga59–O220": 2.74}, "largest_move_of_a_host_atom_angstrom": {"within 5 Å": 4.06, "beyond": 1.0}, "hirshfeld_spins": {"O116": 0.86, "N250": 0.73}, "hyperfine_couplings_MHz": [{"atom": "Ga47", "isotope": "Ga-69", "isotropic": 132.3, "principal_values": [121.0, 121.6, 154.2]}, {"atom": "Ga54", "isotope": "Ga-69", "isotropic": 120.3, "principal_values": [110.3, 110.9, 139.6]}, {"atom": "Ga48", "isotope": "Ga-69", "isotropic": 91.7, "principal_values": [82.2, 82.5, 110.6]}, {"atom": "O116", "isotope": "O-17", "isotropic": -36.5, "principal_values": [-79.5, -76.3, 46.4]}], "localised_orbitals": [{"eV": 0.57, "spin": "up", "filling": 1.0, "share_on_the_near_atoms": 0.97, "largest_shares": {"N250": 0.42, "O116": 0.34}}, {"eV": 0.82, "spin": "up", "filling": 1.0, "share_on_the_near_atoms": 0.97, "largest_shares": {"N250": 0.43, "O116": 0.34, "O125": 0.07}}, {"eV": 3.97, "spin": "down", "filling": 0.0, "share_on_the_near_atoms": 0.75, "largest_shares": {"O116": 0.27, "N250": 0.22, "Ga54": 0.08}}, {"eV": 4.33, "spin": "down", "filling": 0.0, "share_on_the_near_atoms": 0.73, "largest_shares": {"O116": 0.27, "N250": 0.24, "Ga48": 0.06, "Ga47": 0.04}}], "included_correction_for_periodic_images_eV": 0.97}, {"charge": "+2", "net_spin_moment_mu_B": 1, "atoms": [{"atom": "N250", "bonds_angstrom": {"O116": 1.31, "Ga53": 1.96, "Ga46": 2.071}, "bond_angles_degrees": [101.3, 110.7, 134.4], "iao_charge": -0.26}, {"atom": "O116", "bonds_angstrom": {"N250": 1.31, "Si165": 1.677}, "bond_angles_degrees": [135.5], "iao_charge": -0.4, "iao_charge_in_the_clean_stack": -0.75}, {"atom": "Ga38", "bonds_angstrom": {"O79": 1.799, "O89": 1.807, "O83": 1.812, "O71": 2.02}, "bond_angles_degrees": [86.3, 87.4, 113.9, 115.5, 117.2, 132.7], "iao_charge": 1.15, "iao_charge_in_the_clean_stack": 1.14}, {"atom": "Ga47", "bonds_angstrom": {"O125": 1.848, "O103": 1.856, "O102": 1.892, "O144": 1.945}, "bond_angles_degrees": [86.2, 102.3, 104.4, 106.1, 107.3, 145.5], "iao_charge": 1.14, "iao_charge_in_the_clean_stack": 1.12}, {"atom": "Ga53", "bonds_angstrom": {"O138": 1.81, "O95": 1.854, "O137": 1.909, "N250": 1.96}, "bond_angles_degrees": [95.7, 98.2, 98.6, 98.8, 115.0, 150.5], "iao_charge": 1.09, "iao_charge_in_the_clean_stack": 1.12}, {"atom": "Ga56", "bonds_angstrom": {"O135": 1.789, "O144": 1.826, "O142": 1.832, "O245": 2.081}, "bond_angles_degrees": [94.5, 103.8, 111.7, 114.0, 115.1, 115.5], "iao_charge": 1.16, "iao_charge_in_the_clean_stack": 1.15}, {"atom": "O102", "bonds_angstrom": {"Ga47": 1.892, "Ga41": 1.894, "Ga46": 1.971}, "bond_angles_degrees": [110.5, 121.3, 122.1], "iao_charge": -0.75, "iao_charge_in_the_clean_stack": -0.74}, {"atom": "Ga59", "bonds_angstrom": {"O149": 1.775, "O141": 1.817, "O137": 1.845, "O224": 2.095}, "bond_angles_degrees": [83.9, 92.4, 101.7, 105.8, 129.6, 149.7], "iao_charge": 1.19, "iao_charge_in_the_clean_stack": 1.16}], "new_bonds_angstrom": {"Ga38–O71": 2.02, "Ga46–N250": 2.07, "Ga53–N250": 1.96, "Ga56–O245": 2.08, "O116–Si165": 1.68, "O116–N250": 1.31}, "broken_bonds_angstrom": {"Ga38–O116": 6.19, "Ga47–O116": 3.05, "Ga53–O116": 2.56, "Ga56–O102": 3.1, "Ga59–O220": 2.94}, "largest_move_of_a_host_atom_angstrom": {"within 5 Å": 3.29, "beyond": 1.1}, "hirshfeld_spins": {"N250": 0.54, "O116": 0.26}, "hyperfine_couplings_MHz": [{"atom": "O116", "isotope": "O-17", "isotropic": -36.8, "principal_values": [-130.3, 8.9, 11.0]}, {"atom": "N250", "isotope": "N-14", "isotropic": 29.1, "principal_values": [-5.5, -2.2, 95.1]}, {"atom": "Ga47", "isotope": "Ga-69", "isotropic": -50.2, "principal_values": [-58.6, -54.8, -37.1]}, {"atom": "O102", "isotope": "O-17", "isotropic": -11.9, "principal_values": [-19.1, -8.5, -8.1]}], "localised_orbitals": [{"eV": -0.34, "spin": "up", "filling": 1.0, "share_on_the_near_atoms": 0.87, "largest_shares": {"N250": 0.35, "O116": 0.21, "O129": 0.06}}, {"eV": -0.27, "spin": "up", "filling": 1.0, "share_on_the_near_atoms": 0.87, "largest_shares": {"N250": 0.37, "O116": 0.25}}, {"eV": -0.05, "spin": "down", "filling": 1.0, "share_on_the_near_atoms": 0.91, "largest_shares": {"N250": 0.35, "O116": 0.24, "Ga53": 0.06}}, {"eV": 2.89, "spin": "down", "filling": 0.0, "share_on_the_near_atoms": 0.95, "largest_shares": {"N250": 0.46, "O116": 0.23}}], "included_correction_for_periodic_images_eV": 0.39}, {"charge": "+1", "net_spin_moment_mu_B": 0, "atoms": [{"atom": "N250", "bonds_angstrom": {"O116": 1.42, "Ga53": 1.929, "Ga47": 1.982, "Ga46": 2.016}, "bond_angles_degrees": [94.9, 98.8, 105.4, 107.0, 123.6, 130.0], "iao_charge": -0.47}, {"atom": "Ga38", "bonds_angstrom": {"O79": 1.795, "O89": 1.801, "O83": 1.807, "O71": 2.029}, "bond_angles_degrees": [85.9, 87.3, 113.9, 115.9, 118.9, 130.9], "iao_charge": 1.15, "iao_charge_in_the_clean_stack": 1.14}, {"atom": "O116", "bonds_angstrom": {"N250": 1.42, "Si165": 1.615}, "bond_angles_degrees": [135.1], "iao_charge": -0.56, "iao_charge_in_the_clean_stack": -0.75}, {"atom": "Ga47", "bonds_angstrom": {"O125": 1.9, "O103": 1.912, "N250": 1.982, "O144": 1.992, "O102": 2.024}, "iao_charge": 1.1, "iao_charge_in_the_clean_stack": 1.12}, {"atom": "Ga53", "bonds_angstrom": {"O138": 1.814, "O95": 1.895, "N250": 1.929, "O137": 1.931}, "bond_angles_degrees": [94.8, 95.1, 97.9, 107.6, 113.0, 147.0], "iao_charge": 1.09, "iao_charge_in_the_clean_stack": 1.12}, {"atom": "Ga56", "bonds_angstrom": {"O135": 1.79, "O144": 1.815, "O142": 1.824, "O245": 2.119}, "bond_angles_degrees": [93.5, 103.0, 113.2, 113.4, 114.9, 116.1], "iao_charge": 1.16, "iao_charge_in_the_clean_stack": 1.15}, {"atom": "O102", "bonds_angstrom": {"Ga41": 1.831, "Ga46": 1.946, "Ga47": 2.024}, "bond_angles_degrees": [99.8, 125.7, 127.8], "iao_charge": -0.78, "iao_charge_in_the_clean_stack": -0.74}, {"atom": "Ga59", "bonds_angstrom": {"O149": 1.77, "O141": 1.812, "O137": 1.834, "O224": 2.148}, "bond_angles_degrees": [82.4, 90.9, 103.0, 107.2, 131.8, 148.0], "iao_charge": 1.18, "iao_charge_in_the_clean_stack": 1.16}], "new_bonds_angstrom": {"Ga38–O71": 2.03, "Ga46–N250": 2.02, "Ga47–N250": 1.98, "Ga53–N250": 1.93, "Ga56–O245": 2.12, "O116–Si165": 1.61, "O116–N250": 1.42}, "broken_bonds_angstrom": {"Ga38–O116": 6.11, "Ga47–O116": 2.73, "Ga53–O116": 2.49, "Ga56–O102": 3.11, "Ga59–O220": 3.01}, "largest_move_of_a_host_atom_angstrom": {"within 5 Å": 3.21, "beyond": 0.66}, "localised_orbitals": [{"eV": 0.39, "spin": "both", "filling": 1.0, "share_on_the_near_atoms": 0.92, "largest_shares": {"N250": 0.33, "O116": 0.28, "Ga53": 0.06, "O102": 0.05}}, {"eV": 0.74, "spin": "both", "filling": 1.0, "share_on_the_near_atoms": 0.93, "largest_shares": {"N250": 0.34, "O116": 0.26, "O125": 0.09}}], "included_correction_for_periodic_images_eV": 0.09}, {"charge": "0", "net_spin_moment_mu_B": 1, "atoms": [{"atom": "N250", "bonds_angstrom": {"Si165": 1.771, "Ga47": 2.1, "Ga46": 2.124}, "bond_angles_degrees": [99.3, 121.7, 130.9], "iao_charge": -0.67}], "new_bonds_angstrom": {"Ga46–N250": 2.12, "Ga47–N250": 2.1, "Si165–N250": 1.77}, "largest_move_of_a_host_atom_angstrom": {"within 5 Å": 0.17, "beyond": 0.11}, "hirshfeld_spins": {"N250": 0.73}, "hyperfine_couplings_MHz": [{"atom": "N250", "isotope": "N-14", "isotropic": 27.1, "principal_values": [-12.0, -10.9, 104.2]}, {"atom": "Ga53", "isotope": "Ga-69", "isotropic": -70.2, "principal_values": [-74.9, -73.5, -62.2]}, {"atom": "Si165", "isotope": "Si-29", "isotropic": 35.6, "principal_values": [33.4, 36.3, 37.2]}, {"atom": "O142", "isotope": "O-17", "isotropic": -21.7, "principal_values": [-34.5, -15.5, -15.2]}], "localised_orbitals": [{"eV": 2.92, "spin": "down", "filling": 0.0, "share_on_the_near_atoms": 0.94, "largest_shares": {"N250": 0.65}}], "included_correction_for_periodic_images_eV": 0.0}, {"charge": "−1", "net_spin_moment_mu_B": 0, "atoms": [{"atom": "N250", "bonds_angstrom": {"Si165": 1.726, "Ga46": 2.026, "Ga53": 2.037, "Ga47": 2.042}, "bond_angles_degrees": [94.6, 94.8, 100.9, 117.4, 119.7, 123.7], "iao_charge": -0.98}], "new_bonds_angstrom": {"Ga46–N250": 2.03, "Ga47–N250": 2.04, "Ga53–N250": 2.04, "Si165–N250": 1.73}, "largest_move_of_a_host_atom_angstrom": {"within 5 Å": 0.17, "beyond": 0.08}, "localised_orbitals": [{"eV": 0.81, "spin": "both", "filling": 1.0, "share_on_the_near_atoms": 0.58, "largest_shares": {"N250": 0.23, "O121": 0.17, "O125": 0.17, "O112": 0.07}}, {"eV": 0.84, "spin": "both", "filling": 1.0, "share_on_the_near_atoms": 0.71, "largest_shares": {"N250": 0.32, "O121": 0.1, "O138": 0.09, "O137": 0.06}}], "included_correction_for_periodic_images_eV": 0.08, "near_atoms_angstrom": {"N250": [-0.09, 0.12, -0.14], "Si165": [-0.08, 0.32, 1.58], "Ga47": [-0.65, -1.61, -1.08], "Ga46": [1.62, 0.56, -1.14], "Ga53": [-1.27, 1.32, -1.28], "O227": [0.59, -0.97, 2.35], "O235": [0.72, 1.71, 1.96], "O102": [1.31, -1.3, -1.97], "O142": [2.65, -0.48, 0.17], "O189": [-1.56, 0.43, 2.31], "O116": [-1.55, -0.33, -2.39], "O144": [0.45, -2.82, 0.21], "Ga56": [2.06, -2.15, -0.31], "O113": [0.62, 1.69, -2.44], "O137": [-2.91, 0.88, -0.35], "O129": [1.91, 2.44, -0.25], "O138": [-0.71, 2.98, -0.58]}}], "higher_forms_with_the_passivant": {"charge +5": {"r²SCAN": [{"eV_higher": 1.81, "net_spin_moment_mu_B": 0, "new_bonds_angstrom": {"Ga38–O71": 2.02, "Ga56–O245": 1.98, "O116–N250": 1.18, "O125–N250": 1.34, "Si165–O187": 1.75}, "broken_bonds_angstrom": {"Ga38–O116": 6.3, "Ga47–O116": 3.66, "Ga48–O125": 3.3, "Ga53–O116": 2.84, "Ga54–O125": 2.77, "Ga55–O112": 2.43, "Ga56–O102": 3.2, "Ga59–O220": 2.87}}]}, "charge +4": {"r²SCAN": [{"eV_higher": 1.05, "net_spin_moment_mu_B": 1, "new_bonds_angstrom": {"Ga38–O71": 2.03, "Ga53–N250": 2.08, "Ga56–O245": 2.0, "O116–Si165": 1.72, "O116–N250": 1.3, "O125–N250": 1.38}, "broken_bonds_angstrom": {"Ga38–O116": 6.21, "Ga47–O116": 3.21, "Ga48–O125": 3.3, "Ga53–O116": 2.96, "Ga54–O125": 2.41, "Ga55–O112": 2.35, "Ga56–O102": 3.2}}]}, "charge +3": {"r²SCAN": [{"eV_higher": 0.3, "net_spin_moment_mu_B": 0, "new_bonds_angstrom": {"Ga38–O71": 2.04, "Ga53–N250": 1.94, "Ga56–O245": 2.01, "Ga59–O224": 2.02, "O116–Si165": 1.64, "O116–N250": 1.39, "O125–N250": 1.49}, "broken_bonds_angstrom": {"Ga38–O116": 6.18, "Ga47–O116": 3.29, "Ga48–O125": 3.3, "Ga53–O116": 2.65, "Ga55–O112": 2.37, "Ga56–O102": 3.18, "Ga59–O220": 2.69}}, {"eV_higher": 0.55, "net_spin_moment_mu_B": 0, "new_bonds_angstrom": {"Ga38–O71": 2.09, "Ga47–N250": 2.1, "Ga53–O125": 1.85, "Ga54–N250": 2.05, "O116–N250": 1.19, "Si165–O187": 1.77}, "broken_bonds_angstrom": {"Ga38–O116": 6.54, "Ga47–O116": 2.96, "Ga48–O125": 3.83, "Ga53–O116": 4.19, "Ga59–O220": 2.61}}, {"eV_higher": 1.07, "net_spin_moment_mu_B": 2, "new_bonds_angstrom": {"Ga38–O71": 2.03, "Ga46–N250": 2.31, "Ga53–N250": 2.2, "Ga56–O245": 2.08, "O116–Si165": 1.8, "O116–N250": 1.23}, "broken_bonds_angstrom": {"Ga38–O116": 6.37, "Ga47–O116": 3.1, "Ga53–O116": 2.87, "Ga56–O102": 3.07, "Ga59–O220": 2.91}}, {"eV_higher": 1.38, "net_spin_moment_mu_B": 0, "new_bonds_angstrom": {"Ga38–O71": 2.04, "Ga46–N250": 2.11, "Ga53–N250": 2.0, "Ga56–O245": 2.11, "O116–N250": 1.19, "Si165–O187": 1.79}, "broken_bonds_angstrom": {"Ga38–O116": 6.25, "Ga47–O116": 3.19, "Ga53–O116": 2.66, "Ga56–O102": 3.04, "Ga59–O220": 2.93}}, {"eV_higher": 1.53, "net_spin_moment_mu_B": 0, "new_bonds_angstrom": {"Ga38–O71": 2.04, "Ga46–N250": 2.17, "Ga53–O149": 2.01, "Ga56–O245": 2.07, "Ga59–O224": 2.05, "O116–N250": 1.22, "Si165–N250": 1.88}, "broken_bonds_angstrom": {"Ga38–O116": 5.28, "Ga46–O129": 2.39, "Ga53–O113": 3.09, "Ga53–O116": 2.83, "Ga56–O102": 3.03}}, {"eV_higher": 1.67, "net_spin_moment_mu_B": 0, "new_bonds_angstrom": {"Ga38–O71": 2.02, "Ga46–N250": 2.13, "Ga56–O245": 2.05, "O116–N250": 1.23, "Si165–N250": 1.87}, "broken_bonds_angstrom": {"Ga38–O116": 5.36, "Ga47–O116": 2.45, "Ga53–O116": 2.34, "Ga56–O102": 3.04}}]}, "charge +2": {"r²SCAN": [{"eV_higher": 0.26, "net_spin_moment_mu_B": 1, "new_bonds_angstrom": {"Ga38–O125": 1.92, "Ga47–N250": 1.95, "Ga48–N250": 2.27, "Ga53–O125": 1.93, "Ga54–N250": 1.98, "O116–N250": 1.28, "Si165–O187": 1.78}, "broken_bonds_angstrom": {"Ga38–O116": 5.52, "Ga47–O116": 2.88, "Ga48–O125": 3.84, "Ga53–O116": 4.32, "Ga54–O125": 2.45, "Ga59–O220": 2.63}}, {"eV_higher": 0.55, "net_spin_moment_mu_B": 1, "new_bonds_angstrom": {"Ga38–O71": 2.03, "Ga46–N250": 2.01, "Ga56–O245": 2.06, "O116–N250": 1.34, "Si165–N250": 1.81}, "broken_bonds_angstrom": {"Ga38–O116": 4.96, "Ga46–O129": 2.42, "Ga56–O102": 3.01}}, {"eV_higher": 0.63, "net_spin_moment_mu_B": 1, "new_bonds_angstrom": {"Ga38–O71": 2.03, "Ga46–N250": 2.02, "O116–N250": 1.34, "Si165–N250": 1.82}, "broken_bonds_angstrom": {"Ga38–O116": 4.88}}]}, "charge +1": {"HSE06": [{"eV_higher": 0.18, "net_spin_moment_mu_B": 2, "new_bonds_angstrom": {"Si165–N250": 1.8}}], "r²SCAN": [{"eV_higher": 0.24, "net_spin_moment_mu_B": 0, "new_bonds_angstrom": {"Ga38–O71": 2.05, "Ga46–N250": 2.02, "Ga47–N250": 1.98, "Ga53–N250": 1.93, "Ga56–O245": 2.12, "O116–Si165": 1.62, "O116–N250": 1.44}, "broken_bonds_angstrom": {"Ga38–O116": 6.12, "Ga47–O116": 2.75, "Ga53–O116": 2.5, "Ga56–O102": 3.11, "Ga59–O220": 2.94}}, {"eV_higher": 1.15, "net_spin_moment_mu_B": 0, "new_bonds_angstrom": {"Ga38–O71": 2.06, "Ga46–N250": 2.02, "Ga47–N250": 2.16, "O116–N250": 1.52, "Si165–N250": 1.8}, "broken_bonds_angstrom": {"Ga38–O116": 4.06, "Ga53–O113": 2.8}}, {"eV_higher": 1.25, "net_spin_moment_mu_B": 0, "new_bonds_angstrom": {"Ga38–O71": 2.06, "Ga46–N250": 2.01, "Ga47–N250": 2.17, "Ga56–O245": 2.14, "O116–N250": 1.51, "Si165–N250": 1.78}, "broken_bonds_angstrom": {"Ga38–O116": 4.09, "Ga53–O113": 2.82, "Ga56–O102": 2.88}}]}, "charge 0": {"r²SCAN": [{"eV_higher": 0.04, "net_spin_moment_mu_B": 1, "new_bonds_angstrom": {"Ga47–N250": 2.07, "Ga53–N250": 2.14, "Si165–N250": 1.76}}]}}, "run_times": ["r²SCAN relaxation in our DFT code (249 atoms): 51 s on 16 vCPUs (AMD EPYC).", "search of the defect's forms with the learned potential PET-MAD, 4 runs (248 to 249 atoms): 111 to 338 s each on 16 vCPUs (AMD EPYC, Intel Xeon).", "r²SCAN single point with a search for lower states in our DFT code (249 atoms): 101 s on 16 vCPUs (AMD EPYC).", "r²SCAN rough single points on the proposed forms in our DFT code, 8 runs (248 to 249 atoms): 55 to 201 s each on 16 vCPUs (AMD EPYC, AMD EPYC 9755, Intel Xeon, Intel Xeon 6975P-C).", "r²SCAN relaxation in our DFT code, 61 runs (248 to 249 atoms): 10 to 50 s each on one H100.", "relaxations with a learned potential, and not DFT, 15 runs (248 to 249 atoms): 4 to 17 s each on one shared H100.", "r²SCAN single point with a search for lower states in our DFT code, 12 runs (248 to 249 atoms): 12 to 38 s each on one H100.", "HSE06 relaxation in our DFT code (249 atoms): 293 s on 16 vCPUs (AMD EPYC).", "HSE06 single point with a search for lower states in our DFT code (249 atoms): 37 s on one H200.", "HSE06 relaxation in our DFT code, 11 runs (248 to 249 atoms): 15 to 41 s each on one H100.", "HSE06 single point with a search for lower states in our DFT code, 10 runs (248 to 249 atoms): 34 to 110 s each on one H100.", "HISS single point with a search for lower states in our DFT code, 11 runs (248 to 249 atoms): 49 to 119 s each on one H100.", "TASK single point with a search for lower states in our DFT code, 10 runs (248 to 249 atoms): 12 to 24 s each on one H100.", "TASK single point with a search for lower states in our DFT code (249 atoms): 143 s on 16 vCPUs (AMD EPYC)."]}